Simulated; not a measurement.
{"formula": "TlAl(SO4)2", "space_group": "P-3m1", "property": "effective masses", "method": {"name": "r²SCAN without spin–orbit coupling or phonons, as the bare bands' conductivity masses, averaged over each edge's carriers at 300 K", "program": "The DFT code and BoltzTraP2 26.3.1"}, "notes": ["A carrier's mass is the harmonic mean over directions.", "The distance to the next band is the least at one k-point, among the states within 0.1 eV of the edge.", "Spin–orbit coupling on its heavy atoms can change the masses markedly.", "The remaining notes are on the crystal's structure and ground state.", "The gap in r²SCAN is typically 20 to 30% too narrow, by our tests.", "With spin–orbit coupling a gap in r²SCAN is usually too narrow, so it needn't be nearer the real one than the gap without."], "caution": "Some of these results are doubtful; see the notes after them.", "structure": {"cell": {"a": 4.992, "c": 8.017}, "sites": [["Tl", "1a", 0, 0, 0], ["Al", "1b", 0, 0, 0.5], ["S", "2d", "1/3", "2/3", 0.2977], ["O", "2d", "1/3", "2/3", 0.1168], ["O", "6i", 0.1727, 0.8273, 0.3596]], "relaxed_in": "r²SCAN", "starting_structure": "a calculated one from the Materials Cloud three-dimensional crystals database, as copied in the data set Massive Atomic Diversity"}, "values": {"electron_mass_mₑ": 0.8, "electron_masses_by_direction_mₑ": {"in the ab plane": 0.74, "along c": 0.93}, "electron_density_of_states_mass_mₑ": 0.78, "effective_density_of_conduction_states_at_300_K_per_cm3": 1.7e+19, "conduction_bottom_at": "A", "distance_to_the_next_conduction_band_eV": 1.46, "hole_mass_mₑ": 3.1, "hole_masses_by_direction_mₑ": {"in the ab plane": 2.6, "along c": 5.2}, "hole_density_of_states_mass_mₑ": 9.9, "effective_density_of_valence_states_at_300_K_per_cm3": 7.9e+20, "valence_top_at": "Γ", "distance_to_the_next_valence_band_eV": 0.0}, "ground_state": {"method": "r²SCAN", "program": "dft", "energy_above_hull_meV_per_atom": 36, "magnetic_order": "none"}, "notes_on_the_results": {"notes": ["The valence band comes within 0.02 eV of its top at A too.", "HSE06 puts the valence top at H, so the holes' masses may differ from these.", "The remaining notes are on the crystal's structure and ground state.", "The crystal lies 36 meV per atom above another structure of this formula, one built by analogy with a form of RbAlS₂O₈, in space group P-3."], "on_the_method": {"known_error": "We have no test on bands as narrow as its holes', whose masses depend strongly on the functional, and whose real carriers often hop as small polarons."}}, "run_times": {"this_property": ["r²SCAN single point with band energies, 2 runs (12 atoms, 75 k-points): 6 s (bands at 1 k-point) and 8 s (bands at 44 k-points) on 4 vCPUs (AMD EPYC).", "r²SCAN single point with band energies, 4 runs (12 atoms, 75 k-points): from 6 s to 9 s (both of those: bands at 320 k-points) on 16 vCPUs (AMD EPYC), summing to 31 s.", "BoltzTraP2, band interpolation and Boltzmann transport (12 atoms, 5 bands, 529 irreducible k-points): 8 s on 4 vCPUs (AMD EPYC).", "Together these used 9.7 vCPU-minutes."]}}